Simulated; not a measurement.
{"material": "amorphous Al₀.₉Ga₀.₁O₁.₅ on InAlAs₂", "family": "amorphous insulators on silicon, germanium and other cubic channels", "design": {"channel": "InAlAs2", "host": "Al", "guest": "Ga", "share": 0.1, "nitrogen": 0}, "what": "one periodic stack of amorphous Al₀.₉Ga₀.₁O₁.₅ and InAlAs₂(001), with two interfaces", "formula": "Al85Ga7In24As40O114", "method": "A stack is periodic, with two abrupt interfaces on InAlAs₂(001), and has no native oxide, interlayer, hydrogen or fixed charge. Both of the channel's faces end in Al and In. The insulator has just enough extra anions to take the electrons of the faces' cut bonds. The channel is an unstrained, ordered cell of eight atoms, and not a random alloy. The insulator was melted and quenched between the faces by the learned potential PET-MAD, with every mass set to 25 u, under restraints that keep the channel whole, its back bonds free of anions, the anions apart and the film unpolarised. Then r²SCAN relaxed it for up to about eight steps at one k-point, with the channel's inner planes held, and lined up the two sides by the potentials at their atoms. The insulator's edges are medians over 6 cells of the glass alone, which PET-MAD quenched and r²SCAN relaxed. They are from PBE0 with 1/ε∞ of exact exchange, in one snapshot of PET-MAD's zero-point and 300 K vibrations. The channel's edges are HSE06's at r²SCAN's lattice, with the valence edge raised as spin–orbit coupling raises r²SCAN's. The code is our DFT code, but for the channel's lattice and spin–orbit shift and the glass's ε∞, which are VASP's.", "check_against_measurements": {"summary": "This method failed its check, against internal photoemission from one group on 12 channels and photoemission from seven groups on silicon. Between channels, a change in the insulator's conduction edge over the channel's valence edge was 0.68 eV off (root mean square), where 0.5 was allowed and predicting no change gives 0.70. A change of insulator was 0.69 eV off for electrons, against 0.64, and 0.87 for holes, against 0.92. Without silica, both were about twice as far off as predicting no change. Against internal photoemission, the conduction edges of insulators other than silica lay 0.5 eV too low on silicon, on average, and 0.5 eV too high on germanium. Barriers for holes were 0.7 eV too high on average, and Al₂O₃'s and HfO₂'s on silicon 0.9 to 2.3 eV too high. Nine of the alloy channels weren't compared, SiGe among them. The channel's gap, which the barrier for electrons subtracts, is unchecked, as are the density, the permittivity and the bonds.", "properties": {}}, "caveats": ["The potential feels no long-range field, and it sets where the ions near the interface end up, and so the interface's dipole. Melting eight pairs again in r²SCAN moved their mean barriers by up to 0.7 eV, and the standard errors leave that out.", "A stack has a gap if r²SCAN gives it over 0.3 eV at its one k-point. The others are averaged in, and the mean is unsound if they are the majority.", "By our own rule, a cell is partly crystallised if its cations' strongest Bragg peak is over half a perfect crystal's. Glassy ones have 0.15 to 0.4 of it, and some lie between.", "The hybrid's gaps of these glasses can miss those of real films by about 2 eV either way. Silica's is 9.9 eV against a measured 8.9 (Afanas'ev and Stesmans, 2000)."], "against_photoemission": "This very pair wasn't compared. In the check's Al₂O₃ on InAlAs₂, the insulator's conduction edge over the channel's valence edge is 0.50 eV below one group's measured value, and the barrier for holes is 1.56 eV above what follows from that group's gap of the insulator. This design may miss by another amount.", "this_stack": {"electron_barrier_ev": 1.451, "hole_barrier_ev": 3.985, "r2scan_gap_at_one_k_point_ev": 1.704}, "mean_of_all_stacks": {"electron_barrier_ev": 1.444, "hole_barrier_ev": 3.992, "percent_with_a_gap": 100.0}, "partly_crystallised": false, "strongest_bragg_peak_of_the_cations": 0.198, "mean_atom_of_the_channel_faces": {"bonds_to_insulator_anions": 2.062, "bonds_to_insulator_cations": 0.438, "bonds_along_the_face": 0.0, "share_with_under_four_bonds": 0.062}, "largest_force_left_ev_angstrom": 0.09, "quench_ps": 13.8, "structure_from_learned_potential": {"lattice_angstrom": [[11.771, 0.0, 0.0], [0.0, 11.771, 0.0], [0.0, 0.0, 32.738]], "sites_fractional": [["Al", 0.0676, 0.026, 0.4733], ["In", 0.2537, 0.2484, 0.438], ["Al", 0.0412, 0.4916, 0.4676], ["In", 0.2472, 0.7516, 0.4453], ["Al", 0.5412, 0.0194, 0.4451], ["In", 0.7747, 0.2594, 0.4348], ["Al", 0.5261, 0.5267, 0.4505], ["In", 0.7718, 0.7759, 0.4493], ["As", 0.1133, 0.385, 0.4043], ["As", 0.4011, 0.1231, 0.4022], ["As", 0.1088, 0.8903, 0.4113], ["As", 0.3983, 0.6353, 0.4032], ["As", 0.617, 0.384, 0.4022], ["As", 0.9203, 0.1188, 0.4089], ["As", 0.6248, 0.8759, 0.4013], ["As", 0.905, 0.6337, 0.4074], ["Al", 0.0055, 0.2529, 0.3596], ["In", 0.2505, 0.0, 0.3613], ["Al", 0.0008, 0.7571, 0.361], ["In", 0.2567, 0.5072, 0.3603], ["Al", 0.5075, 0.255, 0.3581], ["In", 0.765, 0.0102, 0.3611], ["Al", 0.5062, 0.7551, 0.3576], ["In", 0.7626, 0.5167, 0.3615], ["As", 0.1142, 0.125, 0.3146], ["As", 0.3858, 0.375, 0.3146], ["As", 0.1142, 0.625, 0.3146], ["As", 0.3858, 0.875, 0.3146], ["As", 0.6142, 0.125, 0.3146], ["As", 0.8858, 0.375, 0.3146], ["As", 0.6142, 0.625, 0.3146], ["As", 0.8858, 0.875, 0.3146], ["Al", 0.0, 0.0, 0.2697], ["In", 0.25, 0.25, 0.2697], ["Al", 0.0, 0.5, 0.2697], ["In", 0.25, 0.75, 0.2697], ["Al", 0.5, 0.0, 0.2697], ["In", 0.75, 0.25, 0.2697], ["Al", 0.5, 0.5, 0.2697], ["In", 0.75, 0.75, 0.2697], ["As", 0.1142, 0.375, 0.2247], ["As", 0.3858, 0.125, 0.2247], ["As", 0.1142, 0.875, 0.2247], ["As", 0.3858, 0.625, 0.2247], ["As", 0.6142, 0.375, 0.2247], ["As", 0.8858, 0.125, 0.2247], ["As", 0.6142, 0.875, 0.2247], ["As", 0.8858, 0.625, 0.2247], ["Al", 0.0, 0.25, 0.1798], ["In", 0.25, 0.0, 0.1798], ["Al", 0.0, 0.75, 0.1798], ["In", 0.25, 0.5, 0.1798], ["Al", 0.5, 0.25, 0.1798], ["In", 0.75, 0.0, 0.1798], ["Al", 0.5, 0.75, 0.1798], ["In", 0.75, 0.5, 0.1798], ["As", 0.1142, 0.125, 0.1348], ["As", 0.3858, 0.375, 0.1348], ["As", 0.1142, 0.625, 0.1348], ["As", 0.3858, 0.875, 0.1348], ["As", 0.6142, 0.125, 0.1348], ["As", 0.8858, 0.375, 0.1348], ["As", 0.6142, 0.625, 0.1348], ["As", 0.8858, 0.875, 0.1348], ["Al", 0.0135, 0.9937, 0.0891], ["In", 0.2533, 0.2432, 0.0923], ["Al", 0.9966, 0.5041, 0.092], ["In", 0.2502, 0.7497, 0.0863], ["Al", 0.5, 0.0009, 0.0935], ["In", 0.7465, 0.2508, 0.0887], ["Al", 0.5066, 0.4988, 0.0879], ["In", 0.7506, 0.7456, 0.0904], ["As", 0.1228, 0.3826, 0.0533], ["As", 0.3834, 0.1132, 0.048], ["As", 0.1073, 0.8638, 0.0385], ["As", 0.4071, 0.6328, 0.0406], ["As", 0.6057, 0.3654, 0.0385], ["As", 0.9022, 0.132, 0.0482], ["As", 0.6188, 0.8863, 0.0517], ["As", 0.8743, 0.6106, 0.0461], ["Al", 0.0101, 0.2705, 0.0068], ["In", 0.2845, 0.9577, 0.0034], ["Al", 0.9502, 0.7222, 0.9881], ["In", 0.2761, 0.4811, 0.0088], ["Al", 0.4673, 0.2402, 0.9981], ["In", 0.7795, 0.986, 0.0118], ["Al", 0.5253, 0.78, 0.9975], ["In", 0.7794, 0.4574, 0.9996], ["O", 0.5505, 0.1506, 0.6999], ["O", 0.2891, 0.5723, 0.55], ["O", 0.7307, 0.8024, 0.8869], ["O", 0.4914, 0.6848, 0.5716], ["O", 0.322, 0.1424, 0.7253], ["Al", 0.9908, 0.1551, 0.6546], ["O", 0.1278, 0.0933, 0.7573], ["O", 0.1843, 0.4406, 0.9546], ["Al", 0.5406, 0.1308, 0.9111], ["O", 0.3592, 0.0547, 0.644], ["O", 0.5694, 0.8223, 0.6442], ["O", 0.2991, 0.0177, 0.5309], ["O", 0.654, 0.8562, 0.5631], ["O", 0.8289, 0.6921, 0.5033], ["O", 0.4944, 0.5287, 0.6868], ["O", 0.532, 0.1624, 0.9614], ["Al", 0.878, 0.3362, 0.9214], ["O", 0.7637, 0.9018, 0.4987], ["Al", 0.2912, 0.4625, 0.828], ["O", 0.8488, 0.479, 0.6192], ["O", 0.91, 0.1142, 0.6951], ["Ga", 0.9545, 0.9862, 0.8578], ["Al", 0.6522, 0.1954, 0.5035], ["O", 0.982, 0.4523, 0.8147], ["Al", 0.0179, 0.0164, 0.7751], ["Al", 0.4312, 0.6562, 0.8004], ["O", 0.4327, 0.4022, 0.5677], ["O", 0.4766, 0.5374, 0.7703], ["O", 0.1529, 0.6015, 0.4669], ["Al", 0.668, 0.9256, 0.8667], ["O", 0.1052, 0.2543, 0.8176], ["O", 0.7605, 0.2733, 0.5835], ["Al", 0.2581, 0.1578, 0.5231], ["Al", 0.0226, 0.1626, 0.9257], ["O", 0.1218, 0.328, 0.7316], ["O", 0.2305, 0.8144, 0.8479], ["O", 0.1149, 0.6409, 0.8327], ["Al", 0.3332, 0.8577, 0.7249], ["O", 0.1048, 0.2053, 0.9701], ["Al", 0.0919, 0.3672, 0.7855], ["O", 0.0428, 0.0439, 0.8972], ["Al", 0.4393, 0.2789, 0.5996], ["O", 0.137, 0.1364, 0.6704], ["Al", 0.435, 0.3597, 0.5151], ["O", 0.673, 0.9367, 0.8127], ["Al", 0.8639, 0.5739, 0.9127], ["O", 0.8368, 0.5957, 0.8596], ["O", 0.6444, 0.1187, 0.458], ["Al", 0.8278, 0.3485, 0.5398], ["O", 0.9506, 0.2952, 0.6426], ["Al", 0.1254, 0.5727, 0.9384], ["Al", 0.9889, 0.6204, 0.6911], ["O", 0.6407, 0.0953, 0.5432], ["O", 0.0478, 0.4935, 0.6659], ["O", 0.0914, 0.5869, 0.73], ["Ga", 0.7923, 0.7513, 0.6831], ["O", 0.7958, 0.0142, 0.8714], ["O", 0.2277, 0.9039, 0.6916], ["Al", 0.9192, 0.7808, 0.7623], ["O", 0.8092, 0.6732, 0.5832], ["O", 0.5408, 0.7494, 0.8014], ["Al", 0.6945, 0.2733, 0.8499], ["O", 0.0655, 0.6245, 0.5908], ["O", 0.5126, 0.9524, 0.4935], ["Al", 0.7389, 0.5453, 0.5882], ["O", 0.5571, 0.9841, 0.8963], ["Al", 0.9974, 0.429, 0.6164], ["O", 0.0077, 0.5353, 0.9045], ["O", 0.9172, 0.3524, 0.9783], ["O", 0.6786, 0.3706, 0.6679], ["O", 0.3439, 0.3308, 0.819], ["Al", 0.101, 0.3377, 0.5505], ["O", 0.0595, 0.7597, 0.7785], ["O", 0.3204, 0.2767, 0.4993], ["O", 0.1827, 0.4364, 0.8653], ["O", 0.8023, 0.7628, 0.7979], ["O", 0.0882, 0.9452, 0.8174], ["Al", 0.4287, 0.5574, 0.5787], ["O", 0.5865, 0.3199, 0.7414], ["O", 0.479, 0.1461, 0.7868], ["Al", 0.3138, 0.1167, 0.8822], ["O", 0.8634, 0.8444, 0.9893], ["O", 0.3596, 0.1786, 0.5736], ["O", 0.907, 0.8547, 0.5845], ["O", 0.3136, 0.9329, 0.7732], ["O", 0.4245, 0.7377, 0.7108], ["Al", 0.7714, 0.0893, 0.9167], ["O", 0.9009, 0.4647, 0.4824], ["Al", 0.8279, 0.004, 0.7112], ["Al", 0.1956, 0.5541, 0.5914], ["O", 0.6951, 0.184, 0.807], ["Al", 0.1453, 0.4628, 0.7066], ["Al", 0.3439, 0.0847, 0.7759], ["O", 0.7231, 0.0637, 0.7454], ["O", 0.0333, 0.9956, 0.5227], ["O", 0.739, 0.9761, 0.9487], ["O", 0.0707, 0.6436, 0.9795], ["Al", 0.3779, 0.468, 0.6614], ["Al", 0.8261, 0.7436, 0.8508], ["Ga", 0.5979, 0.4326, 0.7789], ["Al", 0.536, 0.8098, 0.5933], ["O", 0.3027, 0.6765, 0.767], ["O", 0.3296, 0.0168, 0.9204], ["O", 0.8136, 0.3538, 0.8646], ["O", 0.6679, 0.816, 0.7268], ["Al", 0.6269, 0.5213, 0.662], ["O", 0.7472, 0.0509, 0.6185], ["O", 0.7168, 0.6248, 0.6748], ["Al", 0.1331, 0.2952, 0.8661], ["O", 0.0176, 0.2979, 0.9004], ["Al", 0.6774, 0.1493, 0.5917], ["Ga", 0.7954, 0.7968, 0.5445], ["O", 0.2232, 0.6515, 0.9134], ["O", 0.5747, 0.3513, 0.8319], ["Al", 0.7822, 0.5521, 0.4946], ["O", 0.8608, 0.6935, 0.9418], ["Al", 0.6417, 0.9549, 0.5231], ["O", 0.326, 0.7882, 0.4978], ["Al", 0.7626, 0.055, 0.7985], ["Al", 0.3874, 0.9008, 0.5208], ["Al", 0.3417, 0.0302, 0.5871], ["O", 0.9207, 0.9263, 0.7471], ["O", 0.1442, 0.412, 0.596], ["O", 0.3589, 0.5931, 0.8421], ["O", 0.4462, 0.1859, 0.875], ["Al", 0.4003, 0.5932, 0.7258], ["O", 0.6344, 0.7534, 0.9655], ["O", 0.9096, 0.0627, 0.809], ["Ga", 0.7987, 0.3356, 0.6336], ["O", 0.3262, 0.5502, 0.6221], ["O", 0.4298, 0.7771, 0.8881], ["Ga", 0.4315, 0.8979, 0.9194], ["O", 0.9793, 0.0594, 0.6124], ["Ga", 0.2574, 0.5289, 0.4989], ["O", 0.7905, 0.4602, 0.9336], ["O", 0.9606, 0.3646, 0.563], ["O", 0.8883, 0.686, 0.7246], ["O", 0.2904, 0.4948, 0.7035], ["Al", 0.8598, 0.961, 0.6198], ["Al", 0.5439, 0.8245, 0.6948], ["Al", 0.6071, 0.1742, 0.7536], ["O", 0.6542, 0.5776, 0.4681], ["Al", 0.0775, 0.0496, 0.5696], ["O", 0.8731, 0.1814, 0.9343], ["O", 0.4338, 0.9127, 0.5743], ["Al", 0.1734, 0.1828, 0.7202], ["O", 0.565, 0.2136, 0.6189], ["Al", 0.0632, 0.5213, 0.8549], ["Al", 0.2386, 0.9378, 0.8195], ["O", 0.1927, 0.9951, 0.6012], ["O", 0.7492, 0.4776, 0.5404], ["O", 0.3435, 0.3107, 0.9816], ["O", 0.1729, 0.1284, 0.4751], ["O", 0.825, 0.9024, 0.6705], ["O", 0.672, 0.1893, 0.8952], ["O", 0.1342, 0.4194, 0.5063], ["Al", 0.4266, 0.0739, 0.6908], ["Al", 0.4624, 0.2534, 0.8265], ["O", 0.9437, 0.7132, 0.6536], ["O", 0.2266, 0.227, 0.9017], ["O", 0.9548, 0.8202, 0.8584], ["O", 0.4107, 0.4845, 0.4847], ["O", 0.7899, 0.2546, 0.5006], ["O", 0.7374, 0.4816, 0.7906], ["Al", 0.3075, 0.7046, 0.8766], ["Al", 0.7585, 0.8119, 0.946], ["Al", 0.6597, 0.8097, 0.7808], ["Al", 0.8348, 0.467, 0.8279], ["Al", 0.2209, 0.2964, 0.9511], ["Al", 0.1557, 0.6321, 0.7767], ["O", 0.5632, 0.3056, 0.507], ["O", 0.4588, 0.9432, 0.7128], ["O", 0.1936, 0.4812, 0.7864], ["O", 0.4176, 0.8643, 0.9755], ["O", 0.1336, 0.1911, 0.5541], ["Al", 0.9476, 0.7109, 0.6009], ["O", 0.4225, 0.3297, 0.6522], ["Al", 0.0838, 0.7884, 0.8322], ["O", 0.6042, 0.5178, 0.6093], ["Al", 0.5616, 0.2761, 0.6716], ["Al", 0.2151, 0.0083, 0.6547], ["O", 0.292, 0.0729, 0.8308]]}, "structure_after_r2scan": {"lattice_angstrom": [[11.771, 0.0, 0.0], [0.0, 11.771, 0.0], [0.0, 0.0, 32.738]], "sites_fractional": [["Al", 0.0412, 0.0288, 0.4698], ["In", 0.2398, 0.2408, 0.437], ["Al", 0.0214, 0.4899, 0.4615], ["In", 0.2286, 0.7462, 0.4442], ["Al", 0.5165, 0.9982, 0.4441], ["In", 0.7982, 0.302, 0.4407], ["Al", 0.5091, 0.521, 0.4491], ["In", 0.7582, 0.7635, 0.4484], ["As", 0.1073, 0.3806, 0.4021], ["As", 0.3935, 0.1217, 0.4021], ["As", 0.0978, 0.889, 0.4093], ["As", 0.3874, 0.6367, 0.4032], ["As", 0.6137, 0.3786, 0.4041], ["As", 0.9053, 0.1278, 0.4113], ["As", 0.6162, 0.8669, 0.3998], ["As", 0.8994, 0.6325, 0.4064], ["Al", 0.0004, 0.2474, 0.3592], ["In", 0.2462, 0.9961, 0.3611], ["Al", 0.9994, 0.755, 0.3601], ["In", 0.2536, 0.5043, 0.3599], ["Al", 0.5059, 0.2517, 0.3586], ["In", 0.7581, 0.0073, 0.3627], ["Al", 0.5001, 0.7494, 0.3566], ["In", 0.7561, 0.5113, 0.3615], ["As", 0.1142, 0.125, 0.3146], ["As", 0.3858, 0.375, 0.3146], ["As", 0.1142, 0.625, 0.3146], ["As", 0.3858, 0.875, 0.3146], ["As", 0.6142, 0.125, 0.3146], ["As", 0.8858, 0.375, 0.3146], ["As", 0.6142, 0.625, 0.3146], ["As", 0.8858, 0.875, 0.3146], ["Al", 0.0, 0.0, 0.2697], ["In", 0.25, 0.25, 0.2697], ["Al", 0.0, 0.5, 0.2697], ["In", 0.25, 0.75, 0.2697], ["Al", 0.5, 0.0, 0.2697], ["In", 0.75, 0.25, 0.2697], ["Al", 0.5, 0.5, 0.2697], ["In", 0.75, 0.75, 0.2697], ["As", 0.1142, 0.375, 0.2247], ["As", 0.3858, 0.125, 0.2247], ["As", 0.1142, 0.875, 0.2247], ["As", 0.3858, 0.625, 0.2247], ["As", 0.6142, 0.375, 0.2247], ["As", 0.8858, 0.125, 0.2247], ["As", 0.6142, 0.875, 0.2247], ["As", 0.8858, 0.625, 0.2247], ["Al", 0.0, 0.25, 0.1798], ["In", 0.25, 0.0, 0.1798], ["Al", 0.0, 0.75, 0.1798], ["In", 0.25, 0.5, 0.1798], ["Al", 0.5, 0.25, 0.1798], ["In", 0.75, 0.0, 0.1798], ["Al", 0.5, 0.75, 0.1798], ["In", 0.75, 0.5, 0.1798], ["As", 0.1142, 0.125, 0.1348], ["As", 0.3858, 0.375, 0.1348], ["As", 0.1142, 0.625, 0.1348], ["As", 0.3858, 0.875, 0.1348], ["As", 0.6142, 0.125, 0.1348], ["As", 0.8858, 0.375, 0.1348], ["As", 0.6142, 0.625, 0.1348], ["As", 0.8858, 0.875, 0.1348], ["Al", 0.0104, 0.9944, 0.089], ["In", 0.2497, 0.2464, 0.0925], ["Al", 0.9942, 0.5054, 0.0912], ["In", 0.2473, 0.751, 0.0866], ["Al", 0.4975, 0.0025, 0.093], ["In", 0.7438, 0.2516, 0.0887], ["Al", 0.503, 0.4991, 0.0874], ["In", 0.7473, 0.748, 0.0906], ["As", 0.1146, 0.3791, 0.0516], ["As", 0.3755, 0.1131, 0.0478], ["As", 0.098, 0.8589, 0.0389], ["As", 0.3977, 0.6298, 0.0393], ["As", 0.595, 0.3593, 0.0381], ["As", 0.8942, 0.1283, 0.047], ["As", 0.61, 0.8821, 0.0505], ["As", 0.8651, 0.6087, 0.0454], ["Al", 0.9973, 0.2688, 0.0055], ["In", 0.2697, 0.9597, 0.0046], ["Al", 0.9286, 0.7159, 0.9852], ["In", 0.2646, 0.4781, 0.0064], ["Al", 0.4523, 0.2371, 0.9964], ["In", 0.7682, 0.9836, 0.01], ["Al", 0.5095, 0.7785, 0.9968], ["In", 0.7659, 0.4547, 0.9996], ["O", 0.5223, 0.1448, 0.6986], ["O", 0.2658, 0.5598, 0.548], ["O", 0.707, 0.7976, 0.8847], ["O", 0.4711, 0.6749, 0.5692], ["O", 0.2947, 0.1336, 0.7239], ["Al", 0.965, 0.1477, 0.6517], ["O", 0.094, 0.0857, 0.7536], ["O", 0.167, 0.4356, 0.9525], ["Al", 0.5171, 0.1263, 0.9088], ["O", 0.3313, 0.0475, 0.6424], ["O", 0.5494, 0.8118, 0.6414], ["O", 0.2761, 0.0076, 0.529], ["O", 0.6278, 0.8537, 0.5577], ["O", 0.8162, 0.6777, 0.5033], ["O", 0.467, 0.5184, 0.6851], ["O", 0.5122, 0.1581, 0.959], ["Al", 0.8588, 0.332, 0.9209], ["O", 0.7486, 0.8878, 0.4965], ["Al", 0.2665, 0.4581, 0.8256], ["O", 0.8216, 0.469, 0.6172], ["O", 0.8777, 0.1077, 0.6905], ["Ga", 0.9286, 0.981, 0.8566], ["Al", 0.6333, 0.1836, 0.5], ["O", 0.9581, 0.4451, 0.8128], ["Al", 0.9894, 0.0081, 0.7736], ["Al", 0.4041, 0.6526, 0.7977], ["O", 0.415, 0.3916, 0.5648], ["O", 0.4511, 0.5332, 0.7681], ["O", 0.1357, 0.5952, 0.4635], ["Al", 0.6448, 0.9212, 0.8652], ["O", 0.0841, 0.2476, 0.8159], ["O", 0.7351, 0.261, 0.5859], ["Al", 0.2359, 0.1488, 0.5217], ["Al", 1.0, 0.1568, 0.9248], ["O", 0.0965, 0.3208, 0.73], ["O", 0.206, 0.8076, 0.845], ["O", 0.0848, 0.6352, 0.8297], ["Al", 0.3071, 0.8488, 0.7226], ["O", 0.087, 0.2012, 0.9678], ["Al", 0.0684, 0.3605, 0.7841], ["O", 0.0185, 0.0392, 0.8955], ["Al", 0.4129, 0.2692, 0.5974], ["O", 0.1103, 0.128, 0.6683], ["Al", 0.4167, 0.3504, 0.512], ["O", 0.6474, 0.932, 0.811], ["Al", 0.8396, 0.5669, 0.9109], ["O", 0.8137, 0.5901, 0.8578], ["O", 0.6281, 0.0727, 0.4655], ["Al", 0.7992, 0.332, 0.5437], ["O", 0.9294, 0.2893, 0.6404], ["Al", 0.1023, 0.564, 0.9364], ["Al", 0.9598, 0.6107, 0.6898], ["O", 0.6157, 0.0898, 0.5422], ["O", 0.0205, 0.4853, 0.6645], ["O", 0.062, 0.5789, 0.7286], ["Ga", 0.7643, 0.7425, 0.6815], ["O", 0.7711, 0.0103, 0.87], ["O", 0.2019, 0.8933, 0.6889], ["Al", 0.8921, 0.7743, 0.7603], ["O", 0.7765, 0.6648, 0.5822], ["O", 0.5126, 0.7468, 0.7987], ["Al", 0.6718, 0.2692, 0.8483], ["O", 0.0323, 0.6008, 0.5898], ["O", 0.4839, 0.9289, 0.4913], ["Al", 0.7107, 0.5348, 0.5867], ["O", 0.5343, 0.9792, 0.8946], ["Al", 0.9739, 0.4271, 0.6134], ["O", 0.9828, 0.5255, 0.903], ["O", 0.9026, 0.3496, 0.9771], ["O", 0.6514, 0.3612, 0.6667], ["O", 0.3228, 0.3286, 0.816], ["Al", 0.0759, 0.3301, 0.5474], ["O", 0.0334, 0.7558, 0.7757], ["O", 0.2978, 0.2701, 0.4988], ["O", 0.1582, 0.4306, 0.8626], ["O", 0.7753, 0.7566, 0.796], ["O", 0.0631, 0.9393, 0.8154], ["Al", 0.4071, 0.5478, 0.5769], ["O", 0.5626, 0.3152, 0.7406], ["O", 0.4557, 0.141, 0.785], ["Al", 0.2914, 0.1113, 0.8799], ["O", 0.8485, 0.8415, 0.9858], ["O", 0.333, 0.1689, 0.5719], ["O", 0.8835, 0.8423, 0.583], ["O", 0.2889, 0.9272, 0.7707], ["O", 0.3993, 0.7295, 0.7077], ["Al", 0.7477, 0.0862, 0.9155], ["O", 0.8739, 0.4516, 0.4727], ["Al", 0.7998, 0.997, 0.7087], ["Al", 0.1711, 0.5415, 0.5889], ["O", 0.6718, 0.18, 0.8052], ["Al", 0.1179, 0.456, 0.7051], ["Al", 0.3228, 0.0777, 0.7743], ["O", 0.697, 0.0591, 0.7434], ["O", 0.0076, 0.9928, 0.5192], ["O", 0.7193, 0.972, 0.9472], ["O", 0.0492, 0.64, 0.9763], ["Al", 0.3508, 0.4587, 0.6597], ["Al", 0.8011, 0.7375, 0.849], ["Ga", 0.573, 0.4286, 0.7776], ["Al", 0.5156, 0.8026, 0.5899], ["O", 0.2757, 0.6711, 0.764], ["O", 0.3088, 0.0129, 0.9182], ["O", 0.7902, 0.35, 0.8629], ["O", 0.6411, 0.8098, 0.7247], ["Al", 0.5998, 0.5116, 0.6607], ["O", 0.721, 0.0373, 0.6172], ["O", 0.6901, 0.6147, 0.6734], ["Al", 0.1103, 0.2891, 0.8645], ["O", 0.9952, 0.2904, 0.8985], ["Al", 0.6502, 0.1361, 0.5911], ["Ga", 0.7693, 0.7882, 0.5426], ["O", 0.1943, 0.6421, 0.9087], ["O", 0.5519, 0.3472, 0.8305], ["Al", 0.7616, 0.5423, 0.4939], ["O", 0.8375, 0.6875, 0.9395], ["Al", 0.623, 0.955, 0.5154], ["O", 0.2951, 0.773, 0.4993], ["Al", 0.7365, 0.0502, 0.7966], ["Al", 0.3616, 0.8864, 0.5206], ["Al", 0.3155, 0.0204, 0.5853], ["O", 0.8909, 0.9199, 0.7454], ["O", 0.1213, 0.3997, 0.5937], ["O", 0.3326, 0.5899, 0.8394], ["O", 0.4234, 0.1803, 0.8723], ["Al", 0.3738, 0.586, 0.7235], ["O", 0.6142, 0.751, 0.963], ["O", 0.8831, 0.0556, 0.8074], ["Ga", 0.7769, 0.3269, 0.6353], ["O", 0.3022, 0.5396, 0.6196], ["O", 0.4038, 0.7717, 0.8883], ["Ga", 0.4101, 0.8937, 0.9191], ["O", 0.9529, 0.0513, 0.6096], ["Ga", 0.2359, 0.5198, 0.4964], ["O", 0.7687, 0.4532, 0.9329], ["O", 0.9361, 0.3583, 0.5605], ["O", 0.8607, 0.6783, 0.7231], ["O", 0.2625, 0.4894, 0.7012], ["Al", 0.8356, 0.9502, 0.618], ["Al", 0.5182, 0.8169, 0.6918], ["Al", 0.5827, 0.1701, 0.7518], ["O", 0.6354, 0.5757, 0.4678], ["Al", 0.0514, 0.042, 0.5667], ["O", 0.8501, 0.1778, 0.9332], ["O", 0.4051, 0.9006, 0.5742], ["Al", 0.1461, 0.1749, 0.7182], ["O", 0.537, 0.2025, 0.6173], ["Al", 0.0384, 0.5156, 0.8533], ["Al", 0.2133, 0.9318, 0.817], ["O", 0.1656, 0.9872, 0.5989], ["O", 0.7289, 0.4651, 0.5389], ["O", 0.3285, 0.3079, 0.9792], ["O", 0.1548, 0.1221, 0.4728], ["O", 0.8015, 0.8924, 0.6688], ["O", 0.6487, 0.1845, 0.893], ["O", 0.1053, 0.4153, 0.5032], ["Al", 0.3993, 0.0666, 0.689], ["Al", 0.4396, 0.2499, 0.8244], ["O", 0.9155, 0.7009, 0.6516], ["O", 0.2067, 0.2232, 0.8994], ["O", 0.9291, 0.8151, 0.8562], ["O", 0.3906, 0.4761, 0.4821], ["O", 0.7702, 0.245, 0.5019], ["O", 0.7136, 0.4771, 0.7886], ["Al", 0.283, 0.7003, 0.8748], ["Al", 0.7388, 0.809, 0.9441], ["Al", 0.6335, 0.805, 0.7788], ["Al", 0.811, 0.4617, 0.826], ["Al", 0.2043, 0.2914, 0.9494], ["Al", 0.1282, 0.6265, 0.7745], ["O", 0.5416, 0.2935, 0.4991], ["O", 0.4326, 0.9348, 0.7097], ["O", 0.1686, 0.476, 0.7842], ["O", 0.4016, 0.8647, 0.9754], ["O", 0.1083, 0.1835, 0.5512], ["Al", 0.9176, 0.6969, 0.5991], ["O", 0.3948, 0.3206, 0.6498], ["Al", 0.0581, 0.7831, 0.8299], ["O", 0.5765, 0.5066, 0.6079], ["Al", 0.534, 0.267, 0.6688], ["Al", 0.1876, 0.9992, 0.6526], ["O", 0.2682, 0.0663, 0.8285]]}, "definitions": "The barrier for holes is the channel's valence edge less the insulator's, and that for electrons is the insulator's conduction edge less the channel's. By our own rule, the glass's valence edge passes over one filled level for every 20 anions, which in oxides usually puts it 0.2 to 0.7 eV under the highest, and with nitrogen can put it further. Its conduction edge passes over up to as many empty levels that are spread over fewer than ten atoms.", "run_times": ["r²SCAN and HSE06 on the channel's crystal in our DFT code (8 atoms): 322 s on 16 vCPUs (Intel Xeon).", "melt, quench and vibrations of the glass with PET-MAD, 6 runs (125 atoms): 2,882 to 3,469 s each on 4 vCPUs (AMD EPYC).", "r²SCAN relaxation of the glass in our DFT code, 6 runs (125 atoms): 82 to 259 s each on 16 vCPUs (AMD EPYC).", "levels of the glass in our DFT code, once with HSE06 and twice with dielectric-dependent PBE0, 6 runs (125 atoms): 186 to 327 s each on 16 vCPUs (AMD EPYC).", "melt and quench of the insulator on the channel with PET-MAD, 10 runs (270 atoms): 1,144 to 2,047 s each on 16 vCPUs (AMD EPYC).", "r²SCAN relaxation of the stack in our DFT code, 10 runs (270 atoms): 190 to 489 s each on 16 vCPUs (AMD EPYC, Intel Xeon)."]}